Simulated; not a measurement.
{"formula": "ZnAl2Se4", "space_group": "I-4", "property": "point defect", "of": {"defect": "In on Zn's site"}, "method": {"name": "HSE06 supercell at one k-point, with the atoms held where r²SCAN left them after a search in PBEsol, and corrected for its size", "program": "VASP 6.6.1, with our DFT code for the band gap and the permittivities, and pydefect 0.10.1 for the correction"}, "notes": ["Charges from +1 to −3 were calculated, in a supercell of 56 atoms whose images lie 11.1 Å apart. There, at one mean-value k-point, away from Γ, VASP relaxed 17 defect structures with PBEsol, and then, with r²SCAN, the best at each charge that the defect held. A relaxation stops, often at its first step in the second functional, once it is predicted to gain under 4 meV more in the first or 8 meV in the second, and that gain is counted. One that runs out of steps may have up to 50 meV left. The size correction (after Kumagai and Oba) uses a static permittivity of 8.3 to 8.4 by axis.", "Only the nearest neighbours are listed, so longer bonds may be left out.", "The remaining notes are on the crystal's structure and ground state.", "The gap in r²SCAN is typically 20 to 30% too narrow, by our tests."], "caution": "Some of these results are doubtful; see the notes after them.", "structure": {"cell": {"a": 5.571, "c": 10.909}, "sites": [["Zn", "2a", 0, 0, 0], ["Al", "2b", 0, 0, 0.5], ["Al", "2c", 0, 0.5, 0.25], ["Se", "8g", 0.2385, 0.2511, 0.6313]], "relaxed_in": "r²SCAN", "starting_structure": "a measured one from the Crystallography Open Database"}, "values": {"host_band_gap_eV": 3.3, "stable_charges": null, "transition_levels": [{"charges": "+1/-1", "above_valence_band_eV": null, "below_conduction_band_eV": null}]}, "ground_state": {"method": "r²SCAN", "program": "our DFT code", "energy_above_hull_meV_per_atom": 0, "magnetic_order": "none"}, "notes_on_the_results": {"notes": ["VASP then ran HSE06 on four of the defect's structures and on the perfect cell, with the atoms held. Those are the states that were stable in r²SCAN or might become so, and the hybrid hasn't tested any other charge. The valence-band top is the perfect cell's highest level, moved by r²SCAN's step from its k-point to the true top, and the gap of 3.3 eV is HSE06's by our DFT code.", "As the Fermi level rises through the gap, the defect's charge seems to go from +1 to −1. (+1/−1) isn't settled: at a charge of 0, the study in r²SCAN, with self-interaction taken out, traps its electron, and the hybrid binds it less than that study does, and by under 0.6 eV if at all, on a structure from that study. Whatever that state's energy, the charges +1 and −1 cross 2.74 eV above the valence-band top and 0.56 eV below the conduction-band bottom, so the donor level is at least that deep. The charge of −1 may not be stable at all, since the state at a charge of 0 may lie lower.", "Counting from the valence-band top, the study from r²SCAN's energies, in the same gap, has (+1/0) at 2.37 eV; (0/−1) unsettled at 3.06 eV. That study's energy at a charge of 0 isn't plain r²SCAN's, whose self-interaction tends to spread a carrier. The trapped electron's energy is taken from its orbital, as calculated in the same structure without that carrier. Not all of that study's levels are settled.", "At a charge of +1, it has 4 Se at 2.58 Å, where Zn had 4 Se at 2.47 Å. At a charge of −1, it has 4 Se at 2.75 to 3.16 Å and 2 Al at 3.11 to 3.23 Å, where Zn had 4 Se at 2.47 Å, and lies 1.0 Å off the site.", "With self-interaction taken out, the study in r²SCAN traps an electron 0.92 eV from the conduction-band bottom, at a charge of 0. Methods can differ by half an eV or more on such a carrier, even on one structure.", "These further numbers aren't settled. A state at a charge of 0 isn't counted, since a carrier is bound less than in r²SCAN with its self-interaction taken out. If it is counted, then by HSE06's own states, at +1, 0 and −1, the metastable (+1/0) lies 0.56 eV below the conduction-band bottom.", "HSE06 often makes so wide a gap too narrow, by a few tenths of an eV or, in the widest, by over 2 eV, so levels may lie further from one edge or both than is given, and one just inside the true gap may be missed.", "The remaining notes are on the crystal's structure and ground state.", "Only estimates put some other structures of this formula higher, so one may still be lower. They rest partly on a stored DFT result in our DFT code's r²SCAN+rVV10, shifted by a fit to the scale of our DFT code's r²SCAN, and partly on a structure that a learned potential relaxed, and DFT didn't."], "on_the_method": {"known_error": "Twenty donors' levels were 0.13 eV from measured ones on average, but the eight deeper than 0.1 eV were 0.3 off and the worst 1.2."}}, "run_times": {"this_property": ["Our DFT code, r²SCAN single point (7 atoms, 4×4×4 k-mesh): 7 s on 4 vCPUs (Intel Xeon 6975P-C).", "Our DFT code, HSE06 single point with band energies (7 atoms, 4×4×4 k-mesh, bands at 2 k-points): 39 s on 16 vCPUs (Intel Xeon).", "Our DFT code, r²SCAN single point with band energies (7 atoms, 128 k-points, bands at 4 k-points): 8 s on 4 vCPUs (Intel Xeon 6975P-C).", "Our DFT code, r²SCAN DFPT Γ-point phonons, permittivity and Born charges with their ground state (7 atoms, 5×5×5 k-mesh, further k-points of its own for the field's response): 28 s on 16 vCPUs (AMD EPYC).", "pydefect, finite-size charge corrections, 24 runs: 1 to 4 s each on 4 vCPUs (AMD EPYC), summing to 58 s.", "Its runs, timed or not, include those on the perfect crystal, and the semilocal search for the defect's structures."]}}